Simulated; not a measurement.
{"formula": "Ni3Si2O5(OH)4", "space_group": "P31m", "property": "one free layer's structure and bands, and the energy to peel it off the crystal", "method": {"name": "r²SCAN+U+rVV10 (U = 2.4 eV on Ni)", "program": "dft", "known_error": "Layers with moments or a Hubbard U are all but untested against measurement, and in our tests of r²SCAN+rVV10 on others its exfoliation energies lay within the wide scatter of measurements for three crystals and 35% under the one measurement for a fourth, the gaps of 11 monolayers were on average a fifth narrower than tunnelling spectra give on a substrate (which itself narrows them), and the ionisation energies of three dichalcogenides were within 0.15 eV of the usual values on a substrate, so that with the narrow gaps their affinities came out 0.4 to 0.6 eV too large, while wide-gap BN's ionisation energy was 1.5 eV too small."}, "notes": ["The layers touch through hydrogen atoms and may be held by hydrogen bonds, which hold none of the crystals in our tests.", "A layer's two faces differ, and the crystal's layers all point one way, so the free layer's energy includes that of the field across it, which the crystal lacks.", "The layer is polar, so its ionisation energies and affinities are for its lower face and then its upper one, by the heights in its structure.", "The layer's gap and levels depend on the Hubbard U, and on the program: in our tests on three such layers, two programs' gaps differed by 0.03 to 0.5 eV.", "The layer's values leave out spin–orbit coupling.", "The free layer keeps the order of spins that it has within the crystal, and no other was tried.", "The shortest contact between the crystal's layers is H–O.", "The layer was relaxed with about 14 Å of vacuum between its images, keeping its symmetry, and wasn't tested for distortions or unstable vibrations. Its cell is converged to about 0.3% by its stress, with any steps made between relaxations in fixed cells.", "The space group and the ground state are the bulk crystal's, as are the sizes of the errors in the later notes, though their warnings about the method hold for the layer too.", "The remaining notes are on the crystal's structure and ground state.", "In our tests on oxides of divalent Mn or Ni, the gap in r²SCAN with a U was mostly too narrow, by up to 1.8 eV.", "r²SCAN+U+rVV10 can choose the wrong magnetic order, or give one to a crystal that really has none."], "caution": "Some of these results are doubtful; see the notes after them.", "values": {"exfoliation_energy_meV_per_Å2": 38.1, "exfoliation_energy_meV_per_atom": 51, "exfoliation_energy_without_relaxing_the_layer_meV_per_Å2": 47.1, "layer_band_gap_eV": 2.58, "layer_gap_is_direct": true, "layer_valence_top_at": "Γ", "layer_conduction_bottom_at": "Γ", "layer_ionisation_energy_eV": [3.36, 7.01], "layer_electron_affinity_eV": [0.77, 4.43], "layer_step_in_vacuum_level_eV": 3.66, "layer_magnetic_order": "ferromagnetic", "layer_net_moment_μB_per_formula_unit": 6.0, "layer_thickness_between_outermost_nuclei_Å": 5.24, "layer_strain_when_freed_percent": 0.4, "layer_spacing_in_the_crystal_Å": 7.19, "shortest_contact_between_layers_Å": 2.04}, "structure": {"free_layer": {"layer_group_in_its_standard_setting": "p31m", "cell": {"a": 5.304, "b": 5.304, "gamma": 120.0}, "columns": ["element", "x", "y", "height_Å", "moment_within_its_sphere_μB"], "atoms": [["Ni", 0.0, 0.6667, -0.634, 1.71], ["Ni", 0.3333, 0.3333, -0.634, 1.71], ["Ni", 0.6667, 0.0, -0.634, 1.71], ["H", 0.0, 0.334, -2.618, 0.0], ["H", 0.334, 0.0, -2.618, 0.0], ["H", 0.666, 0.666, -2.618, 0.0], ["H", 0.0, 0.0, 1.368, 0.0], ["Si", 0.3333, 0.6667, 2.074, 0.0], ["Si", 0.6667, 0.3333, 2.074, 0.0], ["O", 0.0, 0.3335, -1.66, 0.05], ["O", 0.3335, 0.0, -1.66, 0.05], ["O", 0.6665, 0.6665, -1.66, 0.05], ["O", 0.0, 0.0, 0.405, 0.05], ["O", 0.3333, 0.6667, 0.449, 0.09], ["O", 0.6667, 0.3333, 0.449, 0.09], ["O", 0.0, 0.4939, 2.618, 0.0], ["O", 0.4939, 0.0, 2.618, 0.0], ["O", 0.5061, 0.5061, 2.618, 0.0]], "relaxed_in": "r²SCAN+U+rVV10 (U = 2.4 eV on Ni)"}, "bulk_crystal": {"cell": {"a": 5.285, "c": 7.191}, "sites": [["Ni", "3c", 0.3324, 0, 0], ["H", "1a", 0, 0, 0.2855], ["H", "3c", 0.6553, 0, 0.7303], ["Si", "2b", "1/3", "2/3", 0.3819], ["O", "1a", 0, 0, 0.1518], ["O", "2b", "1/3", "2/3", 0.1602], ["O", "3c", 0.5135, 0, 0.4662], ["O", "3c", 0.6657, 0, 0.864]], "relaxed_in": "r²SCAN+U+rVV10 (U = 2.4 eV on Ni)", "starting_structure": "a calculated one from the Materials Project"}}, "ground_state": {"method": "r²SCAN+U+rVV10", "program": "dft", "energy_above_hull_meV_per_atom": 0, "magnetic_order": "ferromagnetic", "kind_of_order_is_decided_in_this_method": false}, "notes_on_the_results": {"notes": ["Where the edges lie is less sure than the gap, since other valleys may come close.", "The layer's gap in HSE06 isn't given, since that is set up only for a layer with a gap of its own whose two faces' vacuum levels differ by under 0.5 eV.", "The free layer's field may be why its gap is narrower than the crystal's. Its two edges would then lie towards opposite faces, and light might be only weakly absorbed between them. Neither was calculated.", "The remaining notes are on the crystal's structure and ground state.", "The magnetic order is undecided, since the lowest states are too close to rank with confidence."]}, "run_times": {"this_property": ["r²SCAN+U+rVV10 single point, 8 runs (18 atoms, spin-polarised): from 12 s to 61 s (both of those: 100 k-points) on 4 vCPUs, summing to 4.7 min.", "r²SCAN+U+rVV10 single point (18 atoms, 25 k-points, spin-polarised, cell with vacuum): 9 s on 16 vCPUs (Intel Xeon).", "r²SCAN+U+rVV10 relaxation in a fixed cell, 5 runs (18 atoms, spin-polarised): from 32 s (25 k-points, cell with vacuum, 4 steps) to 63 s (100 k-points, 6 steps) on 4 vCPUs (Intel Xeon 6975P-C), summing to 4.2 min.", "r²SCAN+U+rVV10 single point with band energies, 2 runs (18 atoms, 25 k-points, spin-polarised, cell with vacuum): 11 s (bands at 8 k-points) and 17 s (bands at 39 k-points) on 16 vCPUs (AMD EPYC).", "Together these used 45 vCPU-minutes."]}}